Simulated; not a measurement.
{"formula": "Zn2BeO3", "space_group": "Imm2", "property": "point defect", "of": {"defect": "Li on Zn's site"}, "method": {"name": "HSE06 supercell at one k-point, with the atoms held where r²SCAN left them after a search in PBEsol, and corrected for its size", "program": "VASP 6.6.1, with our DFT code for the band gap and the permittivities, and pydefect 0.10.1 for the correction", "known_error": "Only two deep acceptors' levels were checked, which were 0.06 and 0.13 eV deeper than measured; it binds localised holes less deeply than our study in r²SCAN, by up to 2 eV in the widest gaps."}, "notes": ["Charges from +1 to −1 were calculated, in a supercell of 96 atoms whose images lie 10.6 Å apart. There, at one mean-value k-point, away from Γ, VASP relaxed nine defect structures with PBEsol, and then, with r²SCAN, the best at each charge that the defect held. A relaxation stops, often at its first step in the second functional, once it is predicted to gain under 4 meV more in the first or 8 meV in the second, and that gain is counted. One that runs out of steps may have up to 50 meV left. The size correction (after Kumagai and Oba) uses a static permittivity of 8.0 to 10.5 by axis.", "Only the nearest neighbours are listed, so longer bonds may be left out.", "The remaining notes are on the crystal's structure and ground state.", "The gap of an oxide of Zn, Cd, In or tetravalent Sn in r²SCAN is often half the real one."], "caution": "Some of these results are doubtful; see the notes after them.", "values": {"host_band_gap_eV": 3.57, "stable_charges": [0, -1], "further_charges_may_be_stable": true, "transition_levels": [{"charges": "0/-1", "above_valence_band_eV": null, "below_conduction_band_eV": null}]}, "structure": {"cell": {"a": 2.985, "b": 9.104, "c": 4.371}, "sites": [["Zn", "4d", 0, 0.3382, 0], ["Be", "2a", 0, 0, 0.0028], ["O", "2b", 0, 0.5, 0.298], ["O", "4d", 0, 0.1483, 0.2114]], "relaxed_in": "r²SCAN", "starting_structure": "a calculated one from the Alexandria database"}, "ground_state": {"method": "r²SCAN", "program": "our DFT code", "energy_above_hull_meV_per_atom": 64, "magnetic_order": "none"}, "notes_on_the_results": {"notes": ["VASP then ran HSE06 on two of the defect's structures and on the perfect cell, with the atoms held. Those are the states that were stable in r²SCAN or might become so, and the hybrid hasn't tested any other charge. The valence-band top is the perfect cell's highest level, moved by r²SCAN's step from its k-point to the true top, and the gap of 3.6 eV is HSE06's by our DFT code.", "As the Fermi level rises through the gap, the defect's charge goes from 0 to −1. (0/−1) isn't settled: at a charge of 0, the study in r²SCAN, with self-interaction taken out, traps its hole, and the hybrid binds it less than that study does, and by under 0.6 eV if at all, on a structure from that study. It isn't known whether the defect can turn positive.", "Counting from the valence-band top, the study from r²SCAN's energies, in the same gap, has (0/−1) at 0.77 eV. That study's energy at a charge of 0 isn't plain r²SCAN's, whose self-interaction tends to spread a carrier. The trapped hole's energy is taken from its orbital, as calculated in the same structure without that carrier.", "At a charge of −1, it has 4 O at 1.92 to 1.99 Å, where Zn had 4 O at 1.96 Å.", "With self-interaction taken out, the study in r²SCAN traps a hole 0.77 eV from the valence-band top, at a charge of 0. Methods can differ by half an eV or more on such a carrier, even on one structure.", "These further numbers aren't settled. A state at a charge of 0 isn't counted, since a carrier is bound less than in r²SCAN with its self-interaction taken out. If it is counted, then by HSE06's own states, at 0 and −1, (0/−1) lies 0.38 eV above the valence-band top.", "No starting structure put a second hole into the first one's distortion, so a state with two may lie lower than any here, which would deepen its level or add one.", "HSE06 often makes so wide a gap too narrow, by a few tenths of an eV or, in the widest, by over 2 eV, so levels may lie further from one edge or both than is given, and one just inside the true gap may be missed."]}, "run_times": {"this_property": ["Our DFT code, r²SCAN single point (6 atoms, 144 k-points): 5 s on 4 vCPUs (Intel Xeon 6975P-C).", "Our DFT code, HSE06 single point (6 atoms, 144 k-points): 10 s on 16 vCPUs (AMD EPYC).", "Our DFT code, r²SCAN single point with band energies (6 atoms, 384 k-points, bands at 4 k-points): 4 s on 4 vCPUs (AMD EPYC).", "Our DFT code, r²SCAN DFPT Γ-point phonons, permittivity and Born charges with their ground state (6 atoms, 243 k-points, further k-points of its own for the field's response): 36 s on 4 vCPUs (Intel Xeon 6975P-C).", "pydefect, finite-size charge corrections, 16 runs: 2 to 4 s each on 4 vCPUs (AMD EPYC), summing to 47 s.", "Its runs, timed or not, include those on the perfect crystal, and the semilocal search for the defect's structures."]}}